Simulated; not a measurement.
{"film": "Ru", "face": "Ru(0001)", "precursor": "Ru(acac)3", "co_reactants": ["O2", "H2"], "abbreviations": {"Hacac": "acetylacetone (enol), C5H8O2", "acac": "acetylacetonate, C5H7O2"}, "about": "A calculated cycle of thermal atomic layer deposition (ALD), in growth on one face of the film itself, so it says nothing of nucleation on another material. Its values are calculated, and use a measurement only where they say so. The precursor and the process may never have been tried, and volatility wasn't calculated. * marks an adsorbed species, (g) a gas and (s) a solid. Formulas show which atoms are joined, and no multiple bonds.", "caveat": "In rev-vdW-DF2's tests of this slab with Cl, CO and an adatom, a finer k-mesh than the energies' moved an energy of adsorption by up to 0.01 eV (0.5%), a wider cell (where the site was the same) by 0.01 eV (0.6%), and more held layers by 0.07 eV (3.3%), where the percentages are of those energies' mean size.", "series": ["Thermal ALD on Ru(0001) with O2 and then H2, in which the metal's precursor changes", "Thermal ALD on Ru(0001) from Ru(acac)3, in which the co-reactant changes", "Thermal ALD from Ru(acac)3 and O2 and then H2, in which the film or its face changes"], "conditions": "Ru(acac)3 at 10 Pa for 2 s, then O2 at 100 Pa for 10 s, then H2 at 100 Pa for 10 s, each followed by 5 s in vacuum.", "method": {"slab": "The slab was cut from the crystal at rev-vdW-DF2's lattice (a = 2.711, c = 4.276 Å), and is 6.4 Å thick, with its lowest 50% of atoms held.", "dft": "Plane-wave PAW DFT in our DFT code. Each adsorbed fragment and each step was calculated alone on a slab about 11 to 14 Å wide. Learned potentials proposed poses and paths, and rev-vdW-DF2 gave the structures and the adsorbates' harmonic vibrations. r²SCAN+rVV10, optB88-vdW and RPBE are single points on those. optB88-vdW is close kin to rev-vdW-DF2, so their agreement shows little. RPBE has no dispersion, and can leave a molecule unbound on those structures, which acts as a false barrier to its landing, so its kinetics means little for bulky precursors.", "network": "The steps were listed by rule: the loss of each ligand, the scissions of small fragments, chosen transfers of H and of ligands, and the ways to volatile products. A step outside that list may be faster. A metal complex or silane that any of our cycles doses is taken only in the pose in which it lands, even where a step makes it on the face. Some have a form that is lower by 0.2 to about 2 eV, so such a step can be far too slow. A larger ligand breaks down only by the one or two routes that a rough search with the learned potential PET-MAD found easiest, and takes H in one order. That choice matters: for one Ru precursor, adding other cycles' carbon fragments cut the growth 7 to 600 times, and the precursor's own deposition thousands of times.", "rates": "Harmonic transition-state theory, on the adsorbates' own modes less a saddle's lowest, with those under 50 cm⁻¹ raised to that, and ideal gases with their full entropy. There's no tunnelling, and equivalent paths count once. Diffusion and a molecule's landing in its adsorbed state are assumed to have no barrier. An atom joins or leaves a solid, with no barrier, as a bare adatom. On a flat face a lone one usually lies well above the solid, so the last ligand may leave more easily at a real step or island. A metal atom can also do so with one of the face's O, as at a kink, and in a further run with one halogen. Either can give etching, which may or may not be real. Where DFT's layers of a compound film's own elements, or of Al or Zn, gather into islands, atoms also pass straight between those and the solids, which can speed etching as well as growth, though a step's values are a lone adatom's. Other atoms first have to leave theirs.", "simulation": "Our own mean-field rate equations, with 15 sites a nm² and nothing fitted to measurements, ran from the clean face for up to 100 cycles. Residues can go on building up for thousands, so even a growth that isn't marked as still changing may later fall, or stop. By-products never return, one with a metal, Si or B but no C or H leaves no faster than its vapour pressure in that functional allows (where it isn't also a reactant, and the calculated solids and 100 Pa of O2 can make it up; RPBE's is often many powers of ten above the others', and can give false etching), and the face keeps its structure. In a cycle, residues stay on top and block the face, and a solid that their chemical potentials favour is only noted. The precursor was also run by itself, on the steps that all its cycles on this face share, and once more with its metal's carbides, nitrides, oxides and phosphides free to grow and one atomic layer of the film within reach. Any carbon of its own can also become graphite, with no barrier, in a third such run, and in no other. In those three its own O, and its N except on a nitride, are crowded as its other fragments are. No other solid has a surface of its own, so the model can miss the growth of an oxide that ends a real window. The cycles ended sooner only where they repeated exactly, or were very slow to integrate. Any others are marked as still changing if their deposit varied by over 5% plus 0.005 atoms a nm² in the last 30, unless they swing. A swing's mean can depend on the time steps. Bare foreign adatoms that are under 1e-20 a site name no solid, unless the face also holds islands of them, or bare carbon chains.", "crowding": "A fragment's binding weakens as in DFT's layers of it, or of one with the same two or more atoms other than H, and steeply beyond the densest, which a small cell can make too sharp for a large ligand. Any other, and NH3, is raised by the layer's spreading pressure times its van der Waals footprint, and if it's volatile by at most its binding. Any attraction in DFT's layers is left out, unless single atoms gather into islands. A gas with a calculated vapour pressure counts as volatile above 1e-4 Pa, a sharp switch that can itself start or stop the growth. Only this cycle's own layers lend their curves, so another cycle on this face may crowd the same fragment differently. A molecule that may lie on top of the layer takes almost no room, so one that evaporates slowly can pile up past a layer. A metal complex's saddle is raised as its reactants are, and any other by the mean of its two sides. There are no hydrogen bonds between unlike species, so NH3 and H2O are hindered too much. In 5678 of our rev-vdW-DF2 calculations of a fragment or a saddle in a layer of another, made after this rule was chosen, the mean rise was 0.52 eV, and 0.80 eV by this rule, whose mean error was 0.50 eV (77% of the rises' mean size). 40% of those layers were of O, CO, Cl or F, and 75% on pure metals. A full layer can jam, since a step's products need their whole size in it, which can give a false lack of growth. Growth can be very sensitive to those sizes: making one residue 7% smaller cut one cycle's a hundredfold, and giving fragments that differ only in H their own sizes, in place of one, moved some onsets by over 200 K, in several functionals alike. The model also assumes that H crowds only H, that bare metal atoms crowd only each other, that a co-reactant's own O, N, halogen, Si, B, Al or Zn species crowd only each other (but for O beside a halide or oxide precursor), and that all the rest crowd each other. In DFT's layers those groups do crowd each other. The assumption stands in for a real layer's defects and for reactions on top of it, so the groups' amounts can add up to more than a real face holds. One further run has a single group. Where a layer was calculated in two cells, and its lone fragment binds more strongly in the wider one than in the narrower, that gain is left out, as is any smaller repulsion."}, "checks_against_measurements": ["This model missed our pass mark against published processes (70% of each outcome right, and temperatures within 50 K, better than guessing their median and 75% in order). So did an earlier version, whose cases guided its changes. It ran at its own doses, on flat faces, and is fitted to no case, but wasn't built blind to any. Growth counted, self-limited or not, at any temperature that the paper tried, unless one foreign solid stayed favoured. The figures are rev-vdW-DF2's. Its new cases are too few for a pass. Of 6 processes that grew the metal, it grew it in 3, but all of those are just old cases with one more dose. In 6 that grew an oxide or a nitride, it grew no metal, but nothing else either. For 7 precursors, its temperatures of decomposition were a mean 219 K from the published ones (42% of the absolute temperature; +162 K with its sign), or 120 K (23%; +40 K) if their carbon can become graphite, against 85 K for guessing their median. Many of the published ones are only upper bounds, and one is disputed. On the old cases, which are no test of the changes, it grew the metal in 19 of the 24 that did (RPBE in 4, and rev-vdW-DF2 in 2 if every adsorbate crowds every other), and wrongly in 3 of the 11 that didn't. It was off by 78 K (16%; +58 K) in 18 lowest reported temperatures of growth, against 47 K for guessing, and by 267 K (50%; +255 K) in 8 of decomposition, or 126 K (24%; +37 K) with graphite, against 86 K. Temperatures outside 50 to 650 °C count as those ends, and without graphite 9 of the 15 precursors didn't decompose below 650 °C. Most of the processes that grew the metal burn the ligands of Ru, Rh or Ir, and none confirms the model's growth from a chloride, or of a silicide or an aluminide.", "Against the tabulated enthalpies of 26 whole reactions of 12 precursors (halides, carbonyls and RuO₄), for each molecule of precursor, the mean absolute error was 1.57 eV (47% of the mean size) in rev-vdW-DF2, 1.59 (47%) in r²SCAN+rVV10, 1.94 (57%) in optB88-vdW and 1.76 (52%) in RPBE. Every one was too far uphill in every method, so the methods' spread doesn't show this error. VASP repeated three of them in all but RPBE, and was a further 0.05 to 0.36 eV uphill (2% to 13% of the error). In rev-vdW-DF2, 93 differences between them of over 0.3 eV (5.1 on average) were 15% off, and 95% had the right sign. So rev-vdW-DF2 missed our pass mark (0.5 eV and 15%). For 3 that burn two precursors' ligands, the mean absolute error was 5.53 eV (8.9% of the mean size) in rev-vdW-DF2, 4.46 (7.1%) in r²SCAN+rVV10, 5.67 (9.1%) in optB88-vdW and 4.88 (7.8%) in RPBE. So rev-vdW-DF2 missed our pass mark (the same).", "Against 15 barriers of small molecules on Ru, Rh, Ir and NiAl, derived from measurements (three are those of functionals that match molecular beams, one of them RPBE), the mean absolute error was 0.41 eV (46% of the mean size) in rev-vdW-DF2, 0.50 (55%) in r²SCAN+rVV10, 0.35 (39%) in optB88-vdW and 0.16 (18%) in RPBE. On average rev-vdW-DF2 put the 7 from the gas 0.56 eV (77%) too low, the 5 splittings on the surface 0.29 eV (31%) too low and the 3 recombinations 0.28 eV (22%) too high. In rev-vdW-DF2, 29 differences between them of over 0.2 eV (0.87 on average) were 58% off, and 86% had the right sign. So rev-vdW-DF2 missed our pass mark (0.2 eV and 25%, with differences under 50% off and 85% right in sign). RPBE met it. Trends between faces are barely tested. No measured case had a halogen, a precursor or a large ligand, or was on Mo or a silicide.", "Against 9 binding energies of H, O and small molecules on Ru, Rh and Ir, derived from measurements, the mean absolute error was 0.33 eV (29% of the mean size) in rev-vdW-DF2, 0.49 (43%) in r²SCAN+rVV10, 0.33 (29%) in optB88-vdW and 0.29 (25%) in RPBE. In rev-vdW-DF2, all of them were too strong. RPBE's error is mostly that of NH₃ and two alkanes, which it binds too weakly or not at all. In rev-vdW-DF2, 7 differences between them of over 0.2 eV (0.61 on average) were 25% off, and 100% had the right sign. So rev-vdW-DF2 missed our pass mark (0.2 eV and 25%, with differences under 50% off and 85% right in sign). Trends between faces are barely tested. No measured case had a halogen, a precursor or a large ligand, or was on Mo or a compound."], "this_network": {"fragments": 67, "steps": {"with a saddle": 124, "with no saddle on their lowest proposed path": 3, "with an estimated top": 2}, "layers": 11}, "how_steps_are_given": "Each functional's list is the reaction energy and the barrier (electronic, in eV), and log10 of the rate constant per second at 200, 300 and 400 °C. All are for the bare face, and count from reactants that lie apart, so crowding changes them. A rate is the constant times each reactant's coverage, and a landing's is for one site at its dose's pressure. The bonds and the prefactor are rev-vdW-DF2's, and the prefactor goes with the electronic barrier at 300 °C. The lists of fastest steps rank only scissions, chosen transfers and desorption, and not additions or most other reverse steps, which may be faster.", "cycle": {"simulation": "rev-vdW-DF2's at 275 °C", "outcome": "self-limited growth", "its last cycle's balance for each Ru atom, to two figures, without traces but with side reactions, which an endless supply of gas can make huge": "Ru(acac)3(g) + 14 O2(g) → Ru(s) + 9.1 CO2(g) + 6 CO(g) + 1.1 H2(g) + 9.4 H2O(g)", "route": "One closed route along that cycle's net flows, for one unit of Ru. Others run beside it, so its net reaction needn't be the balance. On balance this route takes up no H2.", "net": {"reaction": "Ru(acac)3(g) + 57/4 O2(g) → Ru(s) + 9 CO2(g) + 6 CO(g) + 21/2 H2O(g)", "electronic energy, and free energy at 200, 300 and 400 °C with each gas at 1 bar, in eV": {"rev-vdW-DF2": [-51.83, -59.25, -60.75, -62.24], "r²SCAN+rVV10": [-50.37, -57.79, -59.29, -60.78], "optB88-vdW": [-51.75, -59.18, -60.67, -62.16], "RPBE": [-52.77, -60.2, -61.69, -63.18]}, "agreement": "The functionals agree on the sign at 300 °C, where they differ by up to 2.40 eV, or 4% of its mean size.", "by_other_methods": {"about": "Enthalpy at 298 K, partly from measurement. The gases and the solid's free atoms are in each method, in Gaussians, with rev-vdW-DF2's vibrations. The atoms condense by their elements' measured enthalpies of sublimation (CRC Handbook, 2000), and a compound forms from its elements in rev-vdW-DF2. It has no spin–orbit coupling, whose lowering of a heavy atom would put deposition further downhill. No rate or simulation uses it. Against the tabulated enthalpies of 12 reductions of gaseous halides and oxides by H₂, the mean absolute error was 0.46 eV (20% of the mean size) in ωB97M-V, 0.55 (23%) in ωB97M(2) and 0.35 (15%) in CCSD(T). So ωB97M-V missed our pass mark (0.5 eV and 15%). On the 26 reactions by which the slabs' methods were checked, the mean absolute error was 0.72 eV (21% of the mean size) in ωB97M-V, 0.85 (25%) in ωB97M(2) and 0.32 (9.4%) in CCSD(T). On the 3 that burn ligands, the mean absolute error was 1.68 eV (2.7% of the mean size) in ωB97M-V, 1.68 (2.7%) in ωB97M(2) and 0.32 (2.1%) in CCSD(T) (on the 1 that gave a value). No scored case had Rh or Ir.", "enthalpy_at_25_°C_eV": {"ωB97M-V": -57.36, "ωB97M(2)": -57.44}}}, "doses": [{"dose": "Ru(acac)3", "sum": "Ru(acac)3(g) → Ru(s) + 6 CO(g) + 33/4 H2(g) + 9/2 CHC*", "steps": [{"step": "Ru(acac)3(g) → Ru(acac)3*", "rev-vdW-DF2": [-3.3, 0.0, 3.6, 3.6, 3.5], "r²SCAN+rVV10": [-3.88, 0.0, 3.6, 3.6, 3.5], "optB88-vdW": [-3.23, 0.0, 3.6, 3.6, 3.5], "RPBE": [1.01, 1.01, -16.8, -15.0, -13.7]}, {"step": "Ru(acac)3* → Ru(CH3C(O)CHC(CH2)O)(acac)2* + H*", "rev-vdW-DF2": [-1.77, 0.24, 11.6, 11.9, 12.0], "r²SCAN+rVV10": [-2.25, 0.13, 12.8, 12.8, 12.8], "optB88-vdW": [-1.5, 0.34, 10.5, 10.9, 11.3], "RPBE": [-0.39, 0.28, 11.2, 11.5, 11.7], "bonds_at_the_saddle": "C–H 1.42 Å", "log10_prefactor": 14.0}, {"step": "Ru(CH3C(O)CHC(CH2)O)(acac)2* → Ru(acac)2* + CH3C(O)CHC(CH2)O*", "rev-vdW-DF2": [-0.54, 0.59, 7.0, 8.1, 8.9], "r²SCAN+rVV10": [-0.44, 0.82, 4.5, 6.1, 7.2], "optB88-vdW": [-0.43, 0.57, 7.3, 8.3, 9.1], "RPBE": [-0.67, 0.37, 9.4, 10.1, 10.6], "bonds_at_the_saddle": "Ru–O 2.77 Å", "log10_prefactor": 13.3}, {"step": "Ru(acac)2* → Ru(CH3C(O)CHC(CH2)O)(acac)* + H*", "rev-vdW-DF2": [-0.67, 0.23, 11.9, 12.1, 12.3], "r²SCAN+rVV10": [-0.81, 0.16, 12.7, 12.8, 12.9], "optB88-vdW": [-0.61, 0.32, 11.0, 11.3, 11.6], "RPBE": [-0.55, 0.34, 10.7, 11.1, 11.4], "bonds_at_the_saddle": "C–H 1.40 Å", "log10_prefactor": 14.1}, {"step": "Ru(CH3C(O)CHC(CH2)O)(acac)* → Ru(acac)* + CH3C(O)CHC(CH2)O*", "note": "Its top is the highest of several saddles.", "rev-vdW-DF2": [0.34, 1.27, 0.2, 2.5, 4.1], "r²SCAN+rVV10": [0.42, 1.4, -1.2, 1.3, 3.1], "optB88-vdW": [0.26, 1.33, -0.4, 2.0, 3.7], "RPBE": [-0.86, 1.04, 2.6, 4.5, 5.8], "bonds_at_the_saddle": "Ru–O 2.94 Å", "log10_prefactor": 13.6}, {"step": "Ru(acac)* → Ru(CH3C(O)CHC(CH2)O)* + H*", "rev-vdW-DF2": [-0.72, 0.23, 10.7, 10.9, 11.0], "r²SCAN+rVV10": [-0.91, 0.08, 12.4, 12.2, 12.1], "optB88-vdW": [-0.56, 0.43, 8.6, 9.2, 9.5], "RPBE": [0.11, 1.06, 1.9, 3.6, 4.8], "bonds_at_the_saddle": "C–H 1.39 Å", "log10_prefactor": 12.9}, {"step": "Ru(CH3C(O)CHC(CH2)O)* → Ru* + CH3C(O)CHC(CH2)O*", "rev-vdW-DF2": [-0.05, 0.51, 7.1, 8.0, 8.7], "r²SCAN+rVV10": [-0.1, 0.51, 7.1, 8.0, 8.7], "optB88-vdW": [0.04, 0.51, 7.1, 8.0, 8.7], "RPBE": [0.18, 0.55, 6.7, 7.7, 8.4], "bonds_at_the_saddle": "Ru–O 2.33 Å", "log10_prefactor": 12.5}, {"step": "CH3C(O)CHC(CH2)O* → CH2C(O)CHC(CH2)O* + H*", "times": "3", "rev-vdW-DF2": [-0.6, 0.17, 11.9, 12.1, 12.2], "r²SCAN+rVV10": [-0.65, 0.18, 11.8, 12.0, 12.1], "optB88-vdW": [-0.53, 0.25, 11.0, 11.3, 11.5], "RPBE": [-0.47, 0.27, 10.9, 11.2, 11.4], "bonds_at_the_saddle": "C–H 1.44 Å", "log10_prefactor": 13.5}, {"step": "CH2C(O)CHC(CH2)O* → CH2C(O)CHC(CH)O* + H*", "times": "3", "rev-vdW-DF2": [0.43, 0.96, 4.6, 6.2, 7.2], "r²SCAN+rVV10": [0.42, 0.98, 4.4, 6.0, 7.1], "optB88-vdW": [0.56, 1.09, 3.3, 5.0, 6.3], "RPBE": [0.59, 1.13, 2.9, 4.7, 6.0], "bonds_at_the_saddle": "C–H 1.65 Å", "log10_prefactor": 14.6}, {"step": "CH2C(O)CHC(CH)O* → CH2C(O)CHC(C)O* + H*", "times": "3", "rev-vdW-DF2": [-0.2, 0.45, 9.4, 10.1, 10.6], "r²SCAN+rVV10": [-0.29, 0.41, 9.9, 10.5, 10.9], "optB88-vdW": [-0.16, 0.5, 8.9, 9.7, 10.2], "RPBE": [-0.2, 0.45, 9.4, 10.1, 10.5], "bonds_at_the_saddle": "C–H 1.62 Å", "log10_prefactor": 14.0}, {"step": "CH2C(O)CHC(C)O* → CH2C(CH)O* + CCO*", "times": "3", "rev-vdW-DF2": [0.13, 0.92, 5.1, 6.7, 7.9], "r²SCAN+rVV10": [0.21, 1.06, 3.6, 5.5, 6.9], "optB88-vdW": [0.12, 0.91, 5.2, 6.8, 8.0], "RPBE": [-0.25, 0.66, 7.9, 9.1, 9.9], "bonds_at_the_saddle": "C–C 1.93 Å", "log10_prefactor": 14.9}, {"step": "CH2C(CH)O* → CH2C(C)O* + H*", "times": "3", "rev-vdW-DF2": [-0.27, 0.37, 10.2, 10.7, 11.1], "r²SCAN+rVV10": [-0.33, 0.36, 10.3, 10.8, 11.2], "optB88-vdW": [-0.23, 0.41, 9.7, 10.3, 10.8], "RPBE": [-0.22, 0.41, 9.7, 10.3, 10.8], "bonds_at_the_saddle": "C–H 1.61 Å", "log10_prefactor": 14.0}, {"step": "CH2C(C)O* → CCO* + CH2*", "times": "3", "rev-vdW-DF2": [-0.27, 0.54, 8.8, 9.7, 10.3], "r²SCAN+rVV10": [-0.24, 0.63, 7.9, 9.0, 9.7], "optB88-vdW": [-0.24, 0.61, 8.1, 9.1, 9.8], "RPBE": [-0.49, 0.41, 10.3, 10.9, 11.3], "bonds_at_the_saddle": "C–C 1.91 Å", "log10_prefactor": 14.5}, {"step": "CCO* → CO* + C*", "times": "6", "rev-vdW-DF2": [-0.63, 0.38, 9.0, 9.6, 10.0], "r²SCAN+rVV10": [-0.81, 0.31, 9.7, 10.2, 10.6], "optB88-vdW": [-0.62, 0.43, 8.4, 9.2, 9.7], "RPBE": [-0.59, 0.44, 8.4, 9.1, 9.6], "bonds_at_the_saddle": "C–C 1.76 Å", "log10_prefactor": 13.0}, {"step": "CO* → CO(g)", "times": "6", "rev-vdW-DF2": [2.03, 2.03, -5.3, -1.7, 0.8], "r²SCAN+rVV10": [2.22, 2.22, -7.3, -3.4, -0.6], "optB88-vdW": [1.99, 1.99, -4.8, -1.3, 1.1], "RPBE": [1.65, 1.65, -1.2, 1.7, 3.7], "log10_prefactor": 16.2}, {"step": "CH2* → CH* + H*", "times": "3", "rev-vdW-DF2": [-0.59, 0.07, 12.9, 12.9, 13.0], "r²SCAN+rVV10": [-0.65, 0.06, 13.0, 13.0, 13.0], "optB88-vdW": [-0.57, 0.08, 12.7, 12.8, 12.8], "RPBE": [-0.55, 0.07, 12.8, 12.9, 12.9], "bonds_at_the_saddle": "C–H 1.50 Å", "log10_prefactor": 13.5}, {"step": "C* + H* → CH*", "times": "3/2", "rev-vdW-DF2": [-0.05, 0.79, 4.9, 6.4, 7.5], "r²SCAN+rVV10": [0.04, 0.86, 4.2, 5.8, 7.0], "optB88-vdW": [-0.11, 0.79, 5.0, 6.4, 7.5], "RPBE": [-0.12, 0.78, 5.1, 6.6, 7.6], "bonds_at_the_saddle": "C–H 1.62 Å", "log10_prefactor": 13.4}, {"step": "CH* + C* → CHC*", "times": "9/2", "rev-vdW-DF2": [0.3, 1.35, -1.4, 1.1, 2.9], "r²SCAN+rVV10": [0.41, 1.48, -2.8, 0.0, 1.9], "optB88-vdW": [0.32, 1.36, -1.5, 1.1, 2.8], "RPBE": [0.26, 1.31, -0.9, 1.5, 3.2], "bonds_at_the_saddle": "C–C 2.12 Å", "log10_prefactor": 13.0}, {"step": "2 H* → H2*, with no saddle by assumption", "times": "33/4", "note": "Many starts of H2* fell apart as they relaxed on the learned potential PET-MAD, so the simulation lets it split and rejoin with no saddle, beside any path that has one. DFT didn't test that.", "reaction_energy_eV": {"rev-vdW-DF2": 0.71, "r²SCAN+rVV10": 0.77, "optB88-vdW": 0.67, "RPBE": 0.66}}, {"step": "H2* → H2(g)", "times": "33/4", "rev-vdW-DF2": [0.52, 0.52, 9.1, 9.9, 10.5], "r²SCAN+rVV10": [0.69, 0.69, 7.3, 8.5, 9.3], "optB88-vdW": [0.44, 0.44, 9.9, 10.6, 11.1], "RPBE": [0.28, 0.28, 11.6, 12.0, 12.3], "log10_prefactor": 14.5}, {"step": "Ru* → Ru(s)", "reaction_energy_eV": {"rev-vdW-DF2": -1.34, "r²SCAN+rVV10": -1.37, "optB88-vdW": -1.26, "RPBE": -1.24}}]}, {"dose": "O2", "sum": "57/4 O2(g) + 9/2 CHC* → 9 CO2(g) + 9/4 H2(g) + 21/2 O*", "steps": [{"step": "O2(g) → O2*", "times": "57/4", "rev-vdW-DF2": [-1.0, 0.0, 5.2, 5.1, 5.1], "r²SCAN+rVV10": [-0.82, 0.0, 5.2, 5.1, 5.1], "optB88-vdW": [-1.02, 0.0, 5.2, 5.1, 5.1], "RPBE": [-0.36, 0.0, 5.2, 5.0, 4.7]}, {"step": "O2* → 2 O*, with no saddle by assumption", "times": "57/4", "note": "Many starts of O2* fell apart as they relaxed on the learned potential PET-MAD, so the simulation lets it split and rejoin with no saddle, beside any path that has one. DFT didn't test that.", "reaction_energy_eV": {"rev-vdW-DF2": -5.12, "r²SCAN+rVV10": -5.59, "optB88-vdW": -5.11, "RPBE": -4.73}}, {"step": "CHC* + O* → CHCO*", "times": "9/2", "rev-vdW-DF2": [0.84, 2.14, -9.6, -5.6, -2.8], "r²SCAN+rVV10": [0.98, 2.37, -12.0, -7.6, -4.5], "optB88-vdW": [0.85, 2.1, -9.2, -5.3, -2.5], "RPBE": [0.65, 2.05, -8.7, -4.9, -2.2], "bonds_at_the_saddle": "C–O 1.81 Å", "log10_prefactor": 13.2}, {"step": "CHCO* → CO* + CH*", "times": "9/2", "rev-vdW-DF2": [-0.89, 0.36, 10.0, 10.6, 11.1], "r²SCAN+rVV10": [-0.95, 0.43, 9.3, 10.1, 10.6], "optB88-vdW": [-0.99, 0.34, 10.2, 10.8, 11.3], "RPBE": [-1.11, 0.26, 11.1, 11.5, 11.9], "bonds_at_the_saddle": "C–C 1.74 Å", "log10_prefactor": 13.8}, {"step": "CH* → C* + H*", "times": "9/2", "rev-vdW-DF2": [0.05, 0.84, 5.2, 6.6, 7.6], "r²SCAN+rVV10": [-0.04, 0.82, 5.4, 6.8, 7.8], "optB88-vdW": [0.11, 0.9, 4.6, 6.1, 7.2], "RPBE": [0.12, 0.9, 4.7, 6.2, 7.2], "bonds_at_the_saddle": "C–H 1.62 Å", "log10_prefactor": 14.1}, {"step": "C* + O* → CO*", "times": "9/2", "rev-vdW-DF2": [0.25, 2.28, -10.4, -6.1, -3.2], "r²SCAN+rVV10": [0.44, 2.51, -12.7, -8.1, -4.8], "optB88-vdW": [0.18, 2.3, -10.6, -6.3, -3.3], "RPBE": [-0.21, 2.21, -9.6, -5.5, -2.6], "bonds_at_the_saddle": "C–O 1.77 Å", "log10_prefactor": 13.9}, {"step": "CO* + O* → CO2*", "times": "9", "rev-vdW-DF2": [1.39, 1.67, -4.9, -1.8, 0.4], "r²SCAN+rVV10": [1.45, 1.85, -6.7, -3.3, -0.9], "optB88-vdW": [1.46, 1.68, -5.0, -1.9, 0.3], "RPBE": [1.5, 1.68, -4.9, -1.8, 0.3], "bonds_at_the_saddle": "O–C 1.69 Å", "log10_prefactor": 12.9}, {"step": "CO2* → CO2(g)", "times": "9", "rev-vdW-DF2": [0.5, 0.5, 10.9, 11.8, 12.4], "r²SCAN+rVV10": [0.74, 0.74, 8.3, 9.7, 10.6], "optB88-vdW": [0.45, 0.45, 11.4, 12.2, 12.8], "RPBE": [-0.37, 0.0, 13.0, 13.1, 13.1], "log10_prefactor": 16.2}, {"step": "2 H* → H2*, with no saddle by assumption", "times": "9/4", "values": "as above"}, {"step": "H2* → H2(g)", "times": "9/4", "values": "as above"}]}, {"dose": "H2", "sum": "21/2 H2(g) + 21/2 O* → 21/2 H2O(g)", "steps": [{"step": "H2(g) → H2*", "times": "21/2", "rev-vdW-DF2": [-0.52, 0.0, 5.8, 5.7, 5.7], "r²SCAN+rVV10": [-0.69, 0.0, 5.8, 5.7, 5.7], "optB88-vdW": [-0.44, 0.0, 5.8, 5.7, 5.7], "RPBE": [-0.28, 0.0, 5.8, 5.7, 5.7]}, {"step": "H2* → 2 H*, with no saddle by assumption", "times": "21/2", "note": "Many starts of H2* fell apart as they relaxed on the learned potential PET-MAD, so the simulation lets it split and rejoin with no saddle, beside any path that has one. DFT didn't test that.", "reaction_energy_eV": {"rev-vdW-DF2": -0.71, "r²SCAN+rVV10": -0.77, "optB88-vdW": -0.67, "RPBE": -0.66}}, {"step": "H* + O* → OH*", "times": "21", "rev-vdW-DF2": [0.73, 1.64, -3.7, -0.7, 1.5], "r²SCAN+rVV10": [0.81, 1.77, -5.1, -1.8, 0.5], "optB88-vdW": [0.7, 1.64, -3.7, -0.7, 1.5], "RPBE": [0.67, 1.62, -3.5, -0.5, 1.6], "bonds_at_the_saddle": "O–H 1.33 Å", "log10_prefactor": 13.8}, {"step": "2 OH* → H2O* + O*", "times": "21/2", "rev-vdW-DF2": [-0.2, 0.33, 9.9, 10.3, 10.6], "r²SCAN+rVV10": [-0.18, 0.43, 8.9, 9.5, 10.0], "optB88-vdW": [-0.21, 0.33, 9.9, 10.4, 10.7], "RPBE": [-0.39, 0.18, 11.5, 11.7, 11.8], "bonds_at_the_saddle": "O–H 1.30 Å, H–O 1.16 Å", "log10_prefactor": 13.3}, {"step": "H2O* → H2O(g)", "times": "21/2", "rev-vdW-DF2": [0.61, 0.61, 9.0, 9.9, 10.6], "r²SCAN+rVV10": [0.74, 0.74, 7.6, 8.8, 9.6], "optB88-vdW": [0.61, 0.61, 9.0, 10.0, 10.6], "RPBE": [0.17, 0.17, 13.0, 13.1, 13.1], "log10_prefactor": 15.3}]}]}, "competing_reactions": {"fastest_steps_of_each_reactant_and_ligand": {"Ru(acac)3*": [{"step": "Ru(acac)3* → Ru(CH3C(O)CHC(CH2)O)(acac)2* + H*", "values": "as above"}, {"step": "Ru(acac)3* → Ru(acac)2* + acac*", "note": "Its top is the highest of several saddles.", "rev-vdW-DF2": [-1.77, 0.41, 8.1, 8.9, 9.5], "r²SCAN+rVV10": [-1.97, 0.45, 7.7, 8.6, 9.2], "optB88-vdW": [-1.48, 0.37, 8.5, 9.3, 9.8], "RPBE": [-0.64, 0.32, 9.1, 9.8, 10.2], "bonds_at_the_saddle": "Ru–O 2.08 Å", "log10_prefactor": 12.5}, {"step": "Ru(acac)3* + H* → Ru(acac)2* + Hacac*", "note": "Its top isn't a converged saddle, but is held where a learned potential's was.", "rev-vdW-DF2": [-1.18, 1.11, 1.6, 3.7, 5.1], "r²SCAN+rVV10": [-1.3, 1.11, 1.7, 3.7, 5.2], "optB88-vdW": [-0.93, 1.08, 1.9, 3.9, 5.3], "RPBE": [-0.16, 0.96, 3.2, 5.0, 6.3], "log10_prefactor": 13.4}, {"step": "Ru(acac)3* → Ru(acac)3(g)", "rev-vdW-DF2": [3.3, 3.3, -12.5, -6.3, -1.9], "r²SCAN+rVV10": [3.88, 3.88, -18.7, -11.4, -6.3], "optB88-vdW": [3.23, 3.23, -11.8, -5.7, -1.4], "RPBE": [-1.01, 0.0, 13.0, 13.1, 13.1], "log10_prefactor": 22.7}], "O2*": [{"step": "O2* → 2 O*", "note": "Its lowest proposed path had no saddle. Any further barrier is the height of a pose on that path over the lowest one.", "rev-vdW-DF2": [-5.12, 0.0, 13.0, 13.1, 13.1], "r²SCAN+rVV10": [-5.59, 0.0, 13.0, 13.1, 13.1], "optB88-vdW": [-5.11, 0.0, 13.0, 13.1, 13.1], "RPBE": [-4.73, 0.0, 13.0, 13.1, 13.1], "log10_prefactor": 13.1}, {"step": "O2* → O2(g)", "rev-vdW-DF2": [1.0, 1.0, 5.8, 7.5, 8.7], "r²SCAN+rVV10": [0.82, 0.82, 7.7, 9.1, 10.1], "optB88-vdW": [1.02, 1.02, 5.5, 7.3, 8.5], "RPBE": [0.36, 0.36, 12.6, 13.1, 13.1], "log10_prefactor": 16.3}], "H2*": [{"step": "H2* → 2 H*", "rev-vdW-DF2": [-0.71, 0.04, 13.0, 13.1, 13.1], "r²SCAN+rVV10": [-0.77, 0.02, 13.0, 13.1, 13.1], "optB88-vdW": [-0.67, 0.05, 13.0, 13.1, 13.1], "RPBE": [-0.66, 0.04, 13.0, 13.1, 13.1], "bonds_at_the_saddle": "H–H 1.18 Å", "log10_prefactor": 13.4}, {"step": "H2* → H2(g)", "values": "as above"}], "acac*": [{"step": "acac* → CH3C(O)CHC(CH2)O* + H*", "rev-vdW-DF2": [-0.54, 0.24, 12.0, 12.2, 12.4], "r²SCAN+rVV10": [-0.72, 0.12, 13.0, 13.1, 13.1], "optB88-vdW": [-0.45, 0.34, 11.0, 11.4, 11.7], "RPBE": [-0.41, 0.34, 11.0, 11.4, 11.7], "bonds_at_the_saddle": "C–H 1.43 Å", "log10_prefactor": 14.4}, {"step": "acac* + O* → CH3C(O)CHC(CH2)O* + OH*", "rev-vdW-DF2": [0.19, 1.3, 1.2, 3.3, 4.8], "r²SCAN+rVV10": [0.09, 1.3, 1.2, 3.3, 4.8], "optB88-vdW": [0.24, 1.4, 0.1, 2.4, 4.0], "RPBE": [0.25, 1.36, 0.6, 2.8, 4.4], "bonds_at_the_saddle": "C–H 1.44 Å, H–O 1.39 Å", "log10_prefactor": 14.8}]}, "the_precursor_alone": {"about": "One dose and purge of the precursor on the clean face at 400 °C, in rev-vdW-DF2's simulation.", "gases_given_off_less_taken_up_per_nm2": {"H2(g)": 8.9, "CO(g)": 5.1, "Ru(acac)3(g)": -0.85}, "left_on_each_nm2": {"C2*": 2.9, "C*": 1.8}, "one_of_its_routes": "Ru(acac)3(g) → Ru(s) + 6 CO(g) + 21/2 H2(g) + 3 C2* + 3 C*", "steps": [{"step": "Ru(acac)3(g) → Ru(acac)3*", "values": "as above"}, {"step": "Ru(acac)3* → Ru(CH3C(O)CHC(CH2)O)(acac)2* + H*", "values": "as above"}, {"step": "Ru(CH3C(O)CHC(CH2)O)(acac)2* → Ru(acac)2* + CH3C(O)CHC(CH2)O*", "values": "as above"}, {"step": "Ru(acac)2* → Ru(CH3C(O)CHC(CH2)O)(acac)* + H*", "values": "as above"}, {"step": "Ru(CH3C(O)CHC(CH2)O)(acac)* → Ru(acac)* + CH3C(O)CHC(CH2)O*", "values": "as above"}, {"step": "Ru(acac)* → Ru(CH3C(O)CHC(CH2)O)* + H*", "values": "as above"}, {"step": "Ru(CH3C(O)CHC(CH2)O)* → Ru* + CH3C(O)CHC(CH2)O*", "values": "as above"}, {"step": "CH3C(O)CHC(CH2)O* → CH2C(O)CHC(CH2)O* + H*", "times": "3", "values": "as above"}, {"step": "CH2C(O)CHC(CH2)O* → CH2C(O)CHC(CH)O* + H*", "times": "3", "values": "as above"}, {"step": "CH2C(O)CHC(CH)O* → CH2C(O)CHC(C)O* + H*", "times": "3", "values": "as above"}, {"step": "CH2C(O)CHC(C)O* → CH2C(CH)O* + CCO*", "times": "3", "values": "as above"}, {"step": "CH2C(CH)O* → CH2C(C)O* + H*", "times": "3", "values": "as above"}, {"step": "CH2C(C)O* → CCO* + CH2*", "times": "3", "values": "as above"}, {"step": "CCO* → CO* + C*", "times": "6", "values": "as above"}, {"step": "CO* → CO(g)", "times": "6", "values": "as above"}, {"step": "CH2* → CH* + H*", "times": "3", "values": "as above"}, {"step": "CH* + C* → CHC*", "times": "3", "values": "as above"}, {"step": "CHC* → C2* + H*", "times": "3", "rev-vdW-DF2": [0.48, 1.31, 0.7, 2.9, 4.5], "r²SCAN+rVV10": [0.42, 1.31, 0.7, 2.9, 4.5], "optB88-vdW": [0.52, 1.35, 0.3, 2.6, 4.2], "RPBE": [0.55, 1.37, 0.0, 2.4, 4.0], "bonds_at_the_saddle": "C–H 1.60 Å", "log10_prefactor": 14.4}, {"step": "2 H* → H2*, with no saddle by assumption", "times": "21/2", "values": "as above"}, {"step": "H2* → H2(g)", "times": "21/2", "values": "as above"}, {"step": "Ru* → Ru(s)", "values": "as above"}]}, "by_thermodynamics": {"about": "Each reactant's most favourable overall reaction by itself or with the film, whatever its rate, among the calculated solids and this network's gases, by rev-vdW-DF2's free energy at 300 °C.", "Ru(acac)3": {"reaction": "Ru(acac)3(g) → Ru(s) + 27/4 C(s) + 3 CO2(g) + 21/4 CH4(g)", "electronic energy, and free energy at 200, 300 and 400 °C with each gas at 1 bar, in eV": {"rev-vdW-DF2": [-4.47, -9.47, -10.4, -11.32], "r²SCAN+rVV10": [-4.12, -9.11, -10.05, -10.97], "optB88-vdW": [-4.3, -9.3, -10.24, -11.15], "RPBE": [-5.27, -10.27, -11.2, -12.12]}, "agreement": "The functionals agree on the sign at 300 °C, where they differ by up to 1.15 eV, or 11% of its mean size."}, "O2": {"reaction": "Ru(s) + O2(g) → RuO2(s)", "electronic energy, and free energy at 200, 300 and 400 °C with each gas at 1 bar, in eV": {"rev-vdW-DF2": [-3.52, -2.56, -2.37, -2.18], "r²SCAN+rVV10": [-3.73, -2.77, -2.58, -2.4], "optB88-vdW": [-3.79, -2.83, -2.64, -2.45], "RPBE": [-2.5, -1.54, -1.35, -1.16]}, "agreement": "The functionals agree on the sign at 300 °C, where they differ by up to 1.29 eV, or 58% of its mean size."}, "H2": "none"}, "decomposition_in_the_gas": {"method": "Single points in Gaussian bases in our DFT code, on PBE0-D3(BJ) structures, for the single steps that a search with the learned potential OrbMol-v2 found likeliest. Saddles have transition-state theory's rates, and bonds that break without one a ceiling, from rejoining at every collision. The rates are for 10 Pa of the vapour in 100 Pa of N2, and are forward ones alone, so less is lost where the products rejoin. Surfaces, chains and routes of several steps aren't counted, and can be far faster. Against 5 measured rates of silanes' and aluminium alkyls' eliminations at high pressure, the rates were off by a mean factor of 18.1 in ωB97M-V, 19.8 in PBE0-D3(BJ) and 86.0 in r²SCAN-D4. As free-energy barriers, in ωB97M-V, 8 differences between them of over 0.2 eV (0.68 on average) were 29% off, and 100% had the right sign. So ωB97M-V missed our pass mark (tenfold, with differences under 50% off and 85% right in sign). No transition metal's rate was checked, nor the slowing at low pressure. These rates aren't in the simulation.", "Ru(acac)3": {"fastest_at_400_°C": "Ru(acac)3 → Ru(CH3C(O)CHCO)(acac)2 + CH3", "log10 of a ceiling on the calculated channels' forward rate per second at 200, 300 and 400 °C": {"ωB97M-V": [-11.2, -6.0, -2.2], "PBE0-D3(BJ)": [-10.8, -5.5, -1.7], "r²SCAN-D4": [-7.6, -3.1, 0.1], "ωB97M(2)": [-9.3, -4.5, -1.1]}}, "O2": {"fastest_at_400_°C": "O2 → 2 O", "log10 of a ceiling on the calculated channels' forward rate per second at 200, 300 and 400 °C": {"ωB97M-V": [-48.3, -38.7, -32.0], "PBE0-D3(BJ)": [-49.1, -39.4, -32.5], "r²SCAN-D4": [-51.4, -41.2, -34.1], "ωB97M(2)": [-47.9, -38.4, -31.7], "CCSD(T)": [-45.8, -36.6, -30.2]}}, "H2": {"fastest_at_400_°C": "H2 → 2 H", "log10 of a ceiling on the calculated channels' forward rate per second at 200, 300 and 400 °C": {"ωB97M-V": [-39.8, -31.6, -25.8], "PBE0-D3(BJ)": [-38.0, -30.1, -24.5], "r²SCAN-D4": [-39.4, -31.3, -25.6], "ωB97M(2)": [-39.8, -31.6, -25.8], "CCSD(T)": [-40.2, -31.9, -26.1]}}}}, "simulated_growth": {"about": "Simulated every 25 °C. Growth is the metal's atoms a nm² in the last cycle, and counts from 0.15. It's unlimited, as in chemical vapour deposition, if it's over 30 or if a dose of the precursor by itself still deposits over a quarter as much after 200 to 1,900 s of it, on the shared steps, which lack any traps or routes that this cycle's add. That deposit may then still be changing, by tenfold or more. What one reactant deposits otherwise is named at about that share, and etching is a net loss of the metal. Such rates assume an endless supply of gas. Self-limited growth needn't be saturated, since the cycle may clear the residues that stop a reactant by itself. A window is where growth is self-limited, the metal's share of the deposit is within 9 at.% of the film's, the precursor doesn't go on depositing with its residues, and no foreign solid is named. One is named only if it's favoured at the end of every dose (in unlimited growth, of the precursor's), among the elements and the incomplete set of compounds, nearly all binary, that were calculated. The face also has to hold over one atom a nm² of each of its foreign elements, even if only in whole ligands, so a solid may be favoured within a window too. Of several, the one that gains most for each of its atoms is named, though another may be more stable. Wherever growth passed those tests as self-limited, up to five cycles were also run with the precursor's dose 100 times as long, and likewise with that of any co-reactant with Al or Zn. The precursor's part of a deposit is its metal, and that co-reactant's is all the rest. Unless that part was then under 4.5 atoms a nm², or under 7.5 times the usual growth, whole runs followed with the dose 10 and 100 times as long, and one that swings gives its mean. A rise from one length to the next is steep if each usual dose's length adds over 0.15 atoms a nm², and over a quarter of the usual growth. Growth doesn't count as self-limited where that part passes 45 atoms a nm² (80 for the precursor on a metal, with a co-reactant of Si or B, or with one of Al or Zn where the precursor alone deposits under 0.15) with or after a steep rise, even if it then levels off. Where the hundredfold dose gave under 45, but over 13.5 and over 22.5 times the usual growth, a dose 1,000 times as long was run too, which counts only if its own rise is steep. All those runs start from the clean face, which a longer dose can poison sooner, so a rise can be missed. The amounts are given up to 400 °C, and not for the further runs. All four functionals put every checked deposition from a halide, a carbonyl or RuO4 too far uphill, by about half of its enthalpy's mean size, so a lack of growth, or etching, may be false even where they agree.", "doubt": "The precursor's carbon has no sink in the model's main runs, so any that stays shuts the face, and limits the growth by assumption. A lack of deposition by the precursor alone, or a window's upper end, is therefore no sign that it's stable. In the other limit, if its carbon can also become graphite with no barrier, which may be too easy, the precursor alone first goes on depositing at 175 °C in rev-vdW-DF2. Only bare C atoms and chains become graphite, so any other fragments can jam the face, and delay that by over 100 K. RuO2 leaves as fast as its vapour pressure in the model allows at 500 °C in RPBE. That rate is an upper bound, and the pressure can be several powers of ten off, so any etching, onset or end of growth there is unsure. Up to 400 °C the film is etched as RuO4 in only some functionals (350 to 400 °C in RPBE), so that may be their error.", "rev-vdW-DF2": {"outcomes": {"50 to 125 °C": "no growth of Ru, with solid RuO2 favoured", "150 to 650 °C": "self-limited growth"}, "°C": [100, 150, 200, 250, 300, 350, 400], "Ru in a cycle": [0, 0.67, 1.1, 1.3, 1.2, 1.0, 0.86], "Ru from the precursor alone, with no sink for its carbon": [0, 0, 0, 0, 0, 0, 0], "Ru from the precursor alone, if its residues can form solids, and its carbon graphite, with no barrier": [0, 0.025, 0.96, 15, 150, 1100, 6000], "C left in broken ligands by its first dose": [9.2, 10, 16, 13, 11, 9.0, 7.7], "at_125_°C_where_the_cycles_give_no_growth": {"left_on_each_nm2": {"O*": 15, "H*": 2.0, "Ru(CH3C(O)CHC(CH2)O)(acac)*": 0.67, "RuO(acac)*": 0.65}, "most_limiting_step": "Ru(CH3C(O)CHC(CH2)O)(acac)* → Ru(acac)* + CH3C(O)CHC(CH2)O*, in the dose and purge of O2. Its barrier on the bare face is 1.27 eV. Made ten times faster both ways, it raises the growth a few cycles later from 0.14 to 0.72, the most of 24 tried that pile up no residue. Over the last 20 of 200 more cycles the mean growth is 0.73 with that haste, and 0.14 without."}}, "r²SCAN+rVV10": {"outcomes": {"50 to 150 °C": "no growth of Ru, with solid RuO2 favoured", "175 to 650 °C": "self-limited growth"}, "°C": [100, 150, 200, 250, 300, 350, 400], "Ru in a cycle": [0, 0.049, 0.71, 1.2, 1.3, 1.3, 1.2], "Ru from the precursor alone, with no sink for its carbon": [0, 0.0057, 0, 0, 0, 0, 0], "Ru from the precursor alone, if its residues can form solids, and its carbon graphite, with no barrier": [0, 0.0072, 0.12, 2.3, 28, 240, 1400], "C left in broken ligands by its first dose": [9.2, 9.1, 10, 15, 12, 12, 11], "at_150_°C_where_the_cycles_give_no_growth": {"left_on_each_nm2": {"O*": 16, "H*": 4.0, "Ru(CH3C(O)CHC(CH2)O)(acac)*": 1.2, "C*": 0.086}, "most_limiting_step": "Ru(CH3C(O)CHC(CH2)O)(acac)* → Ru(acac)* + CH3C(O)CHC(CH2)O*, in the dose and purge of O2. Its barrier on the bare face is 1.40 eV. Made ten times faster both ways, it raises the growth a few cycles later from 0.049 to 0.35, the most of 25 tried that pile up no residue. Over the last 20 of 200 more cycles the mean growth is 0.35 with that haste, and 0.049 without."}}, "optB88-vdW": {"outcomes": {"50 to 125 °C": "no growth of Ru, with solid RuO2 favoured", "150 °C": "self-limited growth, with solid RuO2 favoured", "175 to 600 °C": "self-limited growth", "625 to 650 °C": "no growth of Ru"}, "°C": [100, 150, 200, 250, 300, 350, 400], "Ru in a cycle": [0, 0.3, 1.0, 1.2, 1.0, 0.89, 0.8], "Ru from the precursor alone, with no sink for its carbon": [0, 0.013, 0, 0, 0, 0, 0], "Ru from the precursor alone, if its residues can form solids, and its carbon graphite, with no barrier": [0, 0.043, 1.3, 14, 160, 1000, 5100], "C left in broken ligands by its first dose": [9.1, 9.3, 13, 11, 9.2, 8.0, 7.0], "at_125_°C_where_the_cycles_give_no_growth": {"left_on_each_nm2": {"O*": 15, "RuO(acac)*": 1.1, "Ru(CH3C(O)CHC(CH2)O)(acac)*": 0.52, "H*": 0.12}, "most_limiting_step": "H* + O* → OH*, in the dose and purge of H2. Its barrier on the bare face is 1.64 eV. Made ten times faster both ways, it raises the growth a few cycles later from 0.02 to 0.048, the most of 30 tried that pile up no residue. Over the last 20 of 200 more cycles the mean growth is 0.048 with that haste, and 0.02 without."}}, "RPBE": {"outcomes": {"50 to 150 °C": "no growth of Ru, with solid RuO2 favoured", "175 to 325 °C": "no growth of Ru", "350 to 650 °C": "etching"}, "°C": [100, 150, 200, 250, 300, 350, 400], "Ru in a cycle": [0, 0, 0, 0, 0, -0.17, -1.1], "Ru from the precursor alone, with no sink for its carbon": [0, 0, 0, 0, 0, 0, 0], "Ru from the precursor alone, if its residues can form solids, and its carbon graphite, with no barrier": [0, 0, 0, 0, 0, 0, 0], "C left in broken ligands by its first dose": [0, 0, 0, 0, 0, 0, 0], "at_325_°C_where_the_cycles_give_no_growth": {"left_on_each_nm2": {"O*": 3.6}}}, "rev-vdW-DF2, if every adsorbate crowds every other": {"50 to 175 °C": "no growth of Ru, with solid RuO2 favoured", "200 to 275 °C": "no growth of Ru, with solid C favoured", "300 to 650 °C": "self-limited growth"}}, "one_simulated_cycle": {"about": "Cycle 3 of rev-vdW-DF2's simulation at 275 °C, on each nm². Only the largest amounts are given.", "doses": [{"dose": "Ru(acac)3", "gases_given_off_less_taken_up": {"H2(g)": 11, "CO(g)": 7.6, "Ru(acac)3(g)": -1.3}, "left_after_its_purge": {"O*": 3.8, "CHC*": 3.0, "CH*": 2.3, "C2*": 1.3, "C*": 0.48, "CCO*": 0.066}}, {"dose": "O2", "gases_given_off_less_taken_up": {"O2(g)": -18, "CO2(g)": 12, "H2(g)": 2.6, "H2O(g)": 0.031}, "left_after_its_purge": {"O*": 16}}, {"dose": "H2", "gases_given_off_less_taken_up": {"H2(g)": -12, "H2O(g)": 12}, "left_after_its_purge": {"O*": 3.8}}]}, "simulated_window_up_to_400_°C": {"rev-vdW-DF2": "150 to 400 °C", "r²SCAN+rVV10": "175 to 400 °C", "optB88-vdW": "175 to 400 °C", "RPBE": "none", "agreement": "The functionals disagree on whether there is one.", "rev-vdW-DF2, if every adsorbate crowds every other": "300 to 400 °C", "what the precursor's own deposition leaves of each window if its carbon can also become graphite with no barrier": {"rev-vdW-DF2": "150 to 175 °C", "r²SCAN+rVV10": "175 to 200 °C", "optB88-vdW": "none"}, "caveat": "Within rev-vdW-DF2's window, a long dose of the precursor by itself favours solid C. It might go on decomposing on that solid, which the model can't show, so a real window may end far lower.", "solids_within_a_cycle": "At 275 °C rev-vdW-DF2 favours solid C after Ru(acac)3, by 0.83 eV an atom; and RuO2 after O2, by 0.70 eV an atom. The model keeps such atoms on top, for another dose to remove, so a real film may be less pure, or that solid.", "self-limited growth, without the window's other conditions": {"rev-vdW-DF2": "150 to 400 °C", "r²SCAN+rVV10": "175 to 400 °C", "optB88-vdW": "150 to 400 °C", "RPBE": "none"}}}